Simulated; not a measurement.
{"formula": "CuSe", "space_group": "P6_3/mmc", "property": "relaxed structure and ground state", "method": {"name": "HSEsol", "program": "dft", "in_general": "The crystal is relaxed with density functional theory in a plane-wave PAW code, using HSEsol, a hybrid of PBEsol with a quarter of exact exchange at short range, with spin. DFT starts from a learned potential's guess (PET-MAD or PET-OMat) where that lies near the starting structure, and from the starting structure too where the guess goes far. A few collinear magnetic orders are tried wherever a moment survives, and the relaxation keeps the starting symmetry unless such an order lowers it. All this is at 0 K, for perfectly ordered crystals, without zero-point energy, spin–orbit coupling, a Hubbard U or long-range dispersion forces. Here r²SCAN relaxes each crystal first and searches its magnetic orders. HSEsol then relaxes it again on a coarser k-mesh, and its energy is corrected to the usual mesh by the change that r²SCAN shows between the two. In HSE06, where we tested it, that leaves an error of about 2 meV per atom in an insulator, and up to 20 in a metal. Where both functionals give a crystal no moments and a gap of over 0.15 eV, and r²SCAN shows that the coarser mesh displaces its structure, that is corrected in the same way.", "caveats": ["HSEsol keeps HSE06's screening length, which HSE06's authors chose partly by its agreement with 13 solids' measured band gaps."]}, "notes": ["HSEsol began from r²SCAN's result, and ran on a coarser k-mesh. Its energy is corrected to the usual mesh by the change that r²SCAN shows between the two, which in a metal leaves it uncertain by 5 to 20 meV per atom."], "values": {"volume_Å3_per_atom": 19.47, "density_g_per_cm3": 6.08, "formation_energy_eV_per_atom": -0.21, "band_gap_eV": 0.0, "magnetic_order": "none"}, "structure": {"cell": {"a": 3.968, "c": 17.13}, "sites": [["Cu", "2c", "1/3", "2/3", 0.25], ["Cu", "4f", "1/3", "2/3", 0.6082], ["Se", "2d", "1/3", "2/3", 0.75], ["Se", "4e", 0, 0, 0.0683]], "relaxed_in": "HSEsol", "starting_structure": "a calculated one from the Materials Project", "before_relaxation": {"space_group": "P6_3/mmc", "cell": {"a": 4.021, "c": 17.485}, "sites": [["Cu", "2c", "1/3", "2/3", 0.25], ["Cu", "4f", "1/3", "2/3", 0.6077], ["Se", "2d", "1/3", "2/3", 0.75], ["Se", "4e", 0, 0, 0.0695]]}}, "notes_on_the_results": {"notes": ["Relaxed CuSe: space group P6_3/mmc, 12 atoms in the primitive cell, 19.47 Å³ per atom, 6.08 g/cm³", "Neighbours: Cu1 has 3 Se at 2.29 Å [CuSe₃ trigonal plane]. Cu2 has 4 Se (3 at 2.39 and 1 at 2.43 Å) [CuSe₄ tetrahedron]. Se1 has 5 Cu (3 at 2.29 and 2 at 2.43 Å). Se2 has 1 Se at 2.34 Å and 3 Cu at 2.39 Å. The shortest Cu–Cu distance is 3.34 Å.", "Formation energy: −0.210 eV per atom, from fcc Cu (space group Fm-3m) and trigonal Se (space group P3_121).", "Magnetism: no moments. No lower state with moments came from a search in r²SCAN, or from a start with high spins in HSEsol.", "r²SCAN had relaxed the crystal to 19.88 Å³ per atom.", "Band gap (HSEsol): none, so it is a metal."]}, "run_times": {"this_calculation": ["r²SCAN single point, 7 runs (12 atoms): from 15 s (98 k-points) to 64 s (162 k-points, spin-polarised, light settings) on 4 vCPUs (Intel Xeon), summing to 4.1 min.", "r²SCAN relaxation (12 atoms, 300 k-points, 4 steps): 37 s on 4 vCPUs (AMD EPYC 9R45).", "r²SCAN relaxation (12 atoms, 441 k-points, 4 steps): 43 s on 16 vCPUs (Intel Xeon).", "HSEsol single point, 2 runs (12 atoms, 98 k-points): 53 to 69 s each on 16 vCPUs (AMD EPYC).", "HSEsol single point, 2 runs (12 atoms, 98 k-points, spin-polarised): 1.8 to 3.5 min each on 32 vCPUs (AMD EPYC).", "PBEsol+U single point (12 atoms, 16 k-points, spin-polarised): 17 s on 4 vCPUs (Intel Xeon).", "HSEsol relaxation (12 atoms, 98 k-points, 6 steps): 4.8 min on 16 vCPUs (AMD EPYC).", "Together these used 5.2 vCPU-hours."]}}